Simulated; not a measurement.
{"formula": "C9H10BF4NO2", "space_group": "P-1", "property": "orbital make-up of the electronic states", "method": {"name": "r²SCAN+rVV10, with Löwdin's projections of the states", "program": "our DFT code", "known_error": "In our tests on 61 crystals, our DFT code and VASP agreed within 0.05 eV on a centre and 1 point on a share nine times in ten, but another choice of orbitals often changes a share by 10 to 60% of itself, and typically moves a centre by 0.1 eV, or by 0.3 for an early metal's d and 0.7 for a metal's p."}, "notes": ["Our DFT code projects the states on free atoms' orbitals, made orthogonal by Löwdin's method, and our own script averages over energy, so counts and shares are approximate.", "A shell's centre is the mean energy of the middle 80% of its filled states, over all its element's atoms, and its marks are the means around their 10% and 90% points. Its count includes its share of the bonds, so a formally empty shell has one too.", "What a shell has below the lowest energy that is counted, as in the 2s bands of N, O and F, is left out, so its count can be short.", "Energies are from the valence-band top, and states are counted down to −12 eV. A shell may have gaps between its marks, so its centre is a mean and needn't be a level. Weight in a distant band can pull a mark far out, and the centre too.", "The shares of the highest filled and the lowest empty state are means over any states that are degenerate with them. Those within 0.3 eV can differ, since a flatter band nearby can outweigh that state.", "The rest of the states lies in shells that aren't named, such as most elements' outer s, or in no orbital, as between the atoms.", "The remaining notes are on the crystal's structure and ground state.", "In a crystal of molecules, the gap in r²SCAN+rVV10 was typically 35 to 45% narrower than by G₀W₀ in our tests."], "structure": {"cell": {"a": 7.021, "b": 8.967, "c": 9.672, "alpha": 115.92, "beta": 101.65, "gamma": 103.07}, "sites": [["C", "2i", 0.2381, 0.3893, 0.0082], ["C", "2i", 0.2413, 0.3523, 0.1407], ["C", "2i", 0.251, 0.5277, 0.6303], ["C", "2i", 0.2502, 0.6956, 0.6673], ["C", "2i", 0.2535, 0.4795, 0.7482], ["C", "2i", 0.2554, 0.8171, 0.8198], ["C", "2i", 0.2562, 0.5981, 0.9033], ["C", "2i", 0.2561, 0.5508, 0.0291], ["C", "2i", 0.2592, 0.7677, 0.9374], ["H", "2i", 0.1255, 0.7895, 0.5233], ["H", "2i", 0.2198, 0.2786, 0.8922], ["H", "2i", 0.2402, 0.1674, 0.1878], ["H", "2i", 0.2353, 0.6424, 0.4322], ["H", "2i", 0.2512, 0.4371, 0.511], ["H", "2i", 0.256, 0.349, 0.7188], ["H", "2i", 0.2551, 0.9477, 0.847], ["H", "2i", 0.2624, 0.8605, 0.0573], ["H", "2i", 0.2704, 0.6551, 0.1482], ["H", "2i", 0.3813, 0.8484, 0.5785], ["B", "2i", 0.2151, 0.0326, 0.406], ["O", "2i", 0.2274, 0.1852, 0.0939], ["O", "2i", 0.2558, 0.4561, 0.2803], ["N", "2i", 0.2463, 0.7462, 0.5425], ["F", "2i", 0.0532, 0.0993, 0.4098], ["F", "2i", 0.1359, 0.8485, 0.3217], ["F", "2i", 0.3508, 0.0992, 0.563], ["F", "2i", 0.3286, 0.0901, 0.3199]], "relaxed_in": "r²SCAN+rVV10", "starting_structure": "a measured one from the Crystallography Open Database"}, "values": {"filled_shells": {"C 2p": {"electrons_per_atom": 2.7, "centre_eV": -4.66, "lower_mark_eV": -9.4, "upper_mark_eV": -0.8}, "H 1s": {"electrons_per_atom": 0.6, "centre_eV": -6.34, "lower_mark_eV": -9.8, "upper_mark_eV": -3.0}, "B 2p": {"electrons_per_atom": 0.8, "centre_eV": -6.83, "lower_mark_eV": -7.4, "upper_mark_eV": -6.0}, "O 2p": {"electrons_per_atom": 4.7, "centre_eV": -4.03, "lower_mark_eV": -8.6, "upper_mark_eV": -1.1}, "N 2p": {"electrons_per_atom": 3.9, "centre_eV": -7.92, "lower_mark_eV": -9.8, "upper_mark_eV": -4.8}, "F 2p": {"electrons_per_atom": 5.6, "centre_eV": -4.64, "lower_mark_eV": -7.5, "upper_mark_eV": -3.0}}, "shares_within_0.3_eV_of_the_valence_band_top_percent": {"C 2p": 92, "O 2p": 6, "H 1s": 1, "N 2p": 1, "the rest": 1}, "shares_within_0.3_eV_of_the_conduction_band_bottom_percent": {"C 2p": 84, "O 2p": 12, "H 1s": 1, "the rest": 3}, "shares_of_the_highest_filled_state_percent": {"C 2p": 94, "O 2p": 3, "H 1s": 1, "N 2p": 1}, "shares_of_the_lowest_empty_state_percent": {"C 2p": 84, "O 2p": 11, "H 1s": 1, "the rest": 3}}, "ground_state": {"method": "r²SCAN+rVV10", "program": "our DFT code", "energy_above_hull_meV_per_atom": 154, "magnetic_order": "none"}, "notes_on_the_results": {"notes": ["The remaining notes are on the crystal's structure and ground state.", "Its volume ends 7% smaller than in the measured structure from which it began. The calculation leaves out thermal and zero-point expansion."]}, "run_times": {"this_property": ["Our DFT code, r²SCAN+rVV10 single point with density of states (54 atoms, 48 k-points, 441-point k-mesh for the density of states): 2.2 min on 16 vCPUs (AMD EPYC)."]}}